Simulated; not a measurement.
{"title": "First ligand exchange, on α-cristobalite SiO₂(101) with 4.9 single silanols per nm²: SiMe₃(NMe₂) binds at O–H and loses NMe₂ as HNMe₂", "sort": "first ligand exchange", "process": "Steps of this sort occur in an inhibitor's adsorption for area-selective deposition. These molecules and this surface are one of many combinations that were calculated for comparison, and need not be a working process.", "equation": "O–H* + SiMe₃(NMe₂) → O–SiMe₃* + HNMe₂", "notation": "A star marks what is bound to the surface. Me is methyl and NMe₂ is dimethylamido.", "surface": "α-cristobalite SiO₂(101) with 4.9 single silanols per nm²", "molecules": ["SiMe₃(NMe₂), (dimethylamino)trimethylsilane (DMATMS)", "HNMe₂, dimethylamine"], "series": [{"series": "on several surfaces: SiMe₃(NMe₂) binds at X–H and loses NMe₂ as HNMe₂", "what_changes": "the surface", "here": "α-cristobalite SiO₂(101) with 4.9 single silanols per nm²"}, {"series": "on α-cristobalite SiO₂(101) with 4.9 single silanols per nm²: SiMe₃L binds at O–H and loses L as HL", "what_changes": "the ligand L", "here": "NMe₂"}, {"series": "on α-cristobalite SiO₂(101) with 4.9 single silanols per nm²: a precursor of Si binds at O–H and loses NMe₂ as HNMe₂", "what_changes": "the rest of the precursor", "here": "SiMe₃(NMe₂)"}, {"series": "on α-cristobalite SiO₂(101) with 4.9 single silanols per nm²: SiMe₃(NMe₂) binds at O–H and loses L as HL", "what_changes": "which ligand L reacts", "here": "NMe₂"}, {"series": "on α-cristobalite SiO₂(101) with 4.9 single silanols per nm²: SiMe₃(NMe₂) binds at O–H and loses NMe₂ as HNMe₂, with or without a helper, whose own adsorption counts in energies from the gas", "what_changes": "the helping molecule", "here": "none"}], "method": {"slab": "The slab was cut from the bulk crystal, with two sheets of tetrahedra. Its lowest layers are held at the bulk's places, and their cut bonds are capped with H. Its top was annealed with the learned potential PET-MAD-S 1.6, and r²SCAN+rVV10 then chose among several forms. The cell has r²SCAN+rVV10's own lattice constants. For this record DFT relaxed all but the 40 held atoms of the slab's 112 (Si₃₂H₁₆O₆₄), in a periodic cell of 12.86 by 12.86 Å at 99° (1.63 nm²) that is 27.5 Å high.", "dft": "Plane-wave PAW DFT in our DFT code, with a cutoff of 540 eV (around which the plane waves fade out), the Γ point alone, Gaussian smearing of 0.01 eV and a dipole correction. Each gas is one molecule in a box, at the same cutoff. Structures were converged on r²SCAN+rVV10's own forces, to 0.03 eV/Å unless a doubt says otherwise, by our optimiser, in which a learned potential only chooses the next point. Each energy is then a single point with a search for lower electronic states, magnetic ones included. The values in HSE06-D3(BJ), rev-vdW-DF2, RPBE and ωB97M-V are such single points on r²SCAN+rVV10's structures, and not those methods' own minima or saddles. RPBE has no dispersion term, so can put a state that dispersion binds, as it does a large adsorbed molecule, far too high.", "search": "Paths were searched with the potential PET-MAD (PET-MAD-S 1.6, learned from r²SCAN without spin), with D3(BJ) added. From 4 choices of reacting atoms it relaxed 208 poses with the bonds half made, tried to climb from 29 of them to saddles, and drove the bonds from 20 other starts, and found 30 paths, repeats included. The choices were of these sorts: at an OH bonded to one Si, with that group's own hydrogen; at an OH bonded to one Si, whose proton is passed on by an OH bonded to one Si. A second learned potential made 138 further searches for saddles and relaxed 200 poses of the adsorbed gas. 8 of the lowest paths were then tried in DFT. The record gives one that runs downhill from the gas if there is one, and otherwise the lowest, preferring those without side reactions. Each saddle has a negative curvature in DFT, and was followed down on both sides. A lower path, or another reaction altogether, may exist. Any barrier between the gas and the path's start wasn't searched for in DFT.", "clusters": "A value “on a cluster” is the slab's in ωB97M-V, plus the named method's less ωB97M-V's on C5H19NOSi2, which is cut from each structure around the reacting atoms, with H on its 3 cut bonds. A gas is its own cluster. Those runs are our DFT code's, all-electron and scalar-relativistic, with the functionals in x2c-TZVPPall with added diffuse functions, and with no counterpoise correction. CCSD(T) is on restricted Hartree–Fock orbitals, with a frozen core and frozen natural orbitals, in x2c-TZVPPall, and MP2 adds the step to x2c-QZVPPall with diffuse functions, without extrapolating. Whatever the cluster leaves out, such as most of a molecule's binding by dispersion, stays the hybrid's. As a test of the cut, the change from r²SCAN+rVV10 to ωB97M-V in the barrier differs by 0.01 eV between cluster and slab, or 1% of that value.", "zero_point_terms": "They are harmonic, from the vibrations of 10 atoms at and around the reacting bonds, with all the others held. Each is for r²SCAN+rVV10's own states, and needn't suit a method whose value is between others. None is given for a value whose free molecule isn't wholly among those atoms.", "warnings": "The optimiser's points go through the program's interface for dynamics, which can warn of a trajectory's energy whenever the search jumps to an unrelated structure. A real change of electronic state at a given structure shows against its single point, and is then listed as a doubt."}, "known_errors": ["This sort of step missed our check against measurements. Against 4 measured apparent activation energies, of silanes with silica's OH and of water with Al–CH₃, with zero-point terms added, r²SCAN+rVV10 was off by 0.27 eV on average (31% of their mean size), and too low in 2. On the same structures the error was 0.26 eV (30%) in HSE06-D3(BJ), 0.28 eV (33%) in rev-vdW-DF2, 0.48 eV (56%) in RPBE. Of 5 differences over 0.3 eV between those cases, r²SCAN+rVV10 had the right sign in 3, and was off by 0.45 eV (55%) on average. One reference was measured in supercritical CO₂, and one is our slope through two measured rates. No barrier of a metal precursor, or on a nitride, was checked. As a rough test of energies, one molecule's ligand exchanges in r²SCAN+rVV10 released this share of a whole cycle's measured heat, which includes the film's condensation: 72% for Al₂O₃.", "In 97 random steps of this kind, searched with one potential, a second search with twice the tries found a path more than 0.1 eV lower, or one with no barrier, in 16, where barriers averaged 0.9 eV. Three slower ones hadn't ended, and neither search can find a mechanism that wasn't among its routes.", "On our structures, mostly of non-metals, VASP's single points repeated 133 of r²SCAN+rVV10's barriers to 0.008 eV on average (1% of their mean size), and 159 reaction energies to 0.012 eV (1%). A finer k-mesh moved such values by under 0.01 eV on average (under 1%), and by 0.17 eV at most.", "Energies are electronic ones, extrapolated to no smearing, with no zero-point, thermal or entropy terms and no spin–orbit coupling. They hold for this slab and coverage, and the slab's size wasn't varied for this case."], "reacting_bonds": {"site_and_mechanism": "at an OH bonded to one Si, with that group's own hydrogen", "bonds_to_form": ["H102–N127", "Si113–O98"], "bonds_to_break": ["O98–H102"], "bonds_free_to_break_or_stay": ["Si113–N127"]}, "outcome": "Two saddles were found on the path. The path's largest rise is from the path's end to the products apart.", "values": [{"quantity": "barrier", "definition": "The energy of saddle 2 less that of the path's start. It's the path's largest rise from a minimum to a later saddle.", "eV": {"r²SCAN+rVV10": 0.62, "CCSD(T) on a cluster": 0.56, "HSE06-D3(BJ)": 0.65, "rev-vdW-DF2": 0.71, "RPBE": 0.86, "ωB97M-V": 0.56}, "agreement": "The slab's 4 methods with dispersion span 0.15 eV, or 24% of r²SCAN+rVV10's value.", "zero_point_term_to_add_eV": {"r²SCAN+rVV10": 0.06}}, {"quantity": "saddle's energy from the gas", "definition": "The energy of saddle 2 less that of the reactants apart. It's negative where the saddle lies below the gas's level.", "eV": {"r²SCAN+rVV10": -0.4, "CCSD(T) on a cluster": -0.42, "HSE06-D3(BJ)": -0.4, "rev-vdW-DF2": -0.26, "RPBE": 0.84, "ωB97M-V": -0.41}, "agreement": "The slab's 4 methods with dispersion agree on the sign, and span 0.15 eV, or 37% of r²SCAN+rVV10's value. RPBE, without dispersion, has the opposite sign to r²SCAN+rVV10."}, {"quantity": "reverse barrier", "definition": "The energy of saddle 2 less that of the path's end. It's the largest such rise on the way back from the path's end.", "eV": {"r²SCAN+rVV10": 1.37, "CCSD(T) on a cluster": 1.35, "HSE06-D3(BJ)": 1.49, "rev-vdW-DF2": 1.41, "RPBE": 1.7, "ωB97M-V": 1.34}, "agreement": "The slab's 4 methods with dispersion span 0.15 eV, or 11% of r²SCAN+rVV10's value.", "zero_point_term_to_add_eV": {"r²SCAN+rVV10": -0.02}}, {"quantity": "largest rise", "definition": "Each method's own largest rise from one state to a later one, between the reactants and the products, among the states that it calculated. In r²SCAN+rVV10 it's from the path's end to the products apart.", "eV": {"r²SCAN+rVV10": 0.8, "CCSD(T) on a cluster": 0.77, "HSE06-D3(BJ)": 0.82, "rev-vdW-DF2": 0.78, "RPBE": 0.86, "ωB97M-V": 0.76}, "agreement": "The slab's 4 methods with dispersion span 0.06 eV, or 7% of r²SCAN+rVV10's value."}, {"quantity": "adsorption energy", "definition": "The energy of the path's start less that of the reactants apart. It's negative where the gas binds, before it reacts. Only places near the reacting sites were searched.", "eV": {"r²SCAN+rVV10": -1.02, "CCSD(T) on a cluster": -0.98, "HSE06-D3(BJ)": -1.05, "rev-vdW-DF2": -0.97, "RPBE": -0.02, "ωB97M-V": -0.98}, "agreement": "The slab's 4 methods with dispersion agree on the sign, and span 0.08 eV, or 8% of r²SCAN+rVV10's value."}, {"quantity": "reaction energy", "definition": "The energy of the products apart less that of the reactants apart. It's negative where the step releases energy. The surface after was relaxed from this path's end, and may not be in its lowest form.", "eV": {"r²SCAN+rVV10": -0.98, "CCSD(T) on a cluster": -1.01, "HSE06-D3(BJ)": -1.07, "rev-vdW-DF2": -0.89, "RPBE": -0.62, "ωB97M-V": -1.0}, "agreement": "The slab's 4 methods with dispersion agree on the sign, and span 0.18 eV, or 18% of r²SCAN+rVV10's value. RPBE, without dispersion, has the same sign as r²SCAN+rVV10."}, {"quantity": "reaction energy before anything leaves", "definition": "The energy of the path's end less that of the reactants apart.", "eV": {"r²SCAN+rVV10": -1.78, "CCSD(T) on a cluster": -1.77, "HSE06-D3(BJ)": -1.89, "rev-vdW-DF2": -1.67, "RPBE": -0.86, "ωB97M-V": -1.75}, "agreement": "The slab's 4 methods with dispersion agree on the sign, and span 0.22 eV, or 12% of r²SCAN+rVV10's value. RPBE, without dispersion, has the same sign as r²SCAN+rVV10."}, {"quantity": "desorption energy of what leaves", "definition": "The energy of the products apart less that of the path's end. It includes the surface's relaxation afterwards, and no barrier to it was searched for.", "eV": {"r²SCAN+rVV10": 0.8, "CCSD(T) on a cluster": 0.77, "HSE06-D3(BJ)": 0.82, "rev-vdW-DF2": 0.78, "RPBE": 0.24, "ωB97M-V": 0.76}, "agreement": "The slab's 4 methods with dispersion agree on the sign, and span 0.06 eV, or 7% of r²SCAN+rVV10's value. RPBE, without dispersion, has the same sign as r²SCAN+rVV10."}], "notes": ["A separate search over sites and conformers found no product of this equation alone that lies more than 0.05 eV below this path's.", "No rate is given, since the barrier or the vibrations that were calculated don't support one."], "states": {"about": "All of these are r²SCAN+rVV10's, unless a key names another method. An atom's number is its place in the cell, and a bonded neighbour is any atom within about 1.3 times the sum of the covalent radii, which at a saddle can be a mere contact. Energies count from the surface before the step, with any arriving gas far away. An imaginary wavenumber is from DFT's curvature along a direction that the optimiser's model gave, so its size is a lower limit. Stiff vibrations are the harmonic ones above 1300 cm⁻¹, of the atoms around the reacting bonds alone. A slab's gap and edges are those of the whole thin slab at its k-points, surface states and underside included, so they aren't the material's own. Where a molecule has no bound empty level, its LUMO is a state of its box. The dipole is the whole cell's, and is positive where its positive end is on top.", "in_order": [{"state": "the surface before the step", "is": "a minimum", "lengths_Å": {"O98–H102": 0.97}, "stiff_vibrations_per_cm": [3731], "bonded_neighbours_Å": {"O98": "H102 0.97, Si74 1.63", "H102": "O98 0.97"}, "bader_charges_e": {"O98": -1.46, "H102": 0.62}, "gap_eV": {"r²SCAN+rVV10": 6.72, "HSE06-D3(BJ)": 7.77}, "band_edges_from_the_vacuum_eV": {"r²SCAN+rVV10": {"highest_filled": -8.31, "lowest_empty": -1.59}, "HSE06-D3(BJ)": {"highest_filled": -9.17, "lowest_empty": -1.4}}, "dipole_e_Å": -0.08}, {"state": "the arriving gas", "is": "a molecule of SiC₅H₁₅N", "lengths_Å": {"Si113–N127": 1.73}, "bonded_neighbours_Å": {"Si113": "N127 1.73, C118 1.87, C114 1.87, C122 1.88", "N127": "C128 1.45, C126 1.45, Si113 1.73"}, "bader_charges_e": {"Si113": 3.02, "N127": -1.51}, "homo_lumo_gap_eV": {"r²SCAN+rVV10": 4.76, "HSE06-D3(BJ)": 5.13}}, {"state": "the path's start", "is": "a minimum", "energy_eV": -1.02, "lengths_Å": {"H102–N127": 1.57, "Si113–O98": 3.53, "O98–H102": 1.04, "Si113–N127": 1.78}, "stiff_vibrations_per_cm": [1339, 2377], "bonded_neighbours_Å": {"O98": "H102 1.04, Si74 1.61", "H102": "O98 1.04", "Si113": "N127 1.78, C118 1.86, C114 1.86, C122 1.87", "N127": "C128 1.47, C126 1.47, Si113 1.78"}, "bader_charges_e": {"O98": -1.52, "H102": 0.62, "Si113": 3.0, "N127": -1.47, "sum over the atoms from the gas": 0.11}, "gap_eV": {"r²SCAN+rVV10": 4.85, "HSE06-D3(BJ)": 5.7}, "dipole_e_Å": 0.36}, {"state": "saddle 1", "is": "a saddle", "energy_eV": -0.48, "lengths_Å": {"H102–N127": 1.03, "Si113–O98": 2.22, "O98–H102": 1.92, "Si113–N127": 1.92}, "angles_deg": {"O98–H102–N127": 112, "Si113–N127–H102": 102, "H102–O98–Si113": 69, "N127–Si113–O98": 74}, "imaginary_wavenumber_per_cm": 84, "stiff_vibrations_per_cm": [1503, 3329], "bonded_neighbours_Å": {"O98": "Si74 1.59, Si113 2.22", "H102": "N127 1.03", "Si113": "C118 1.87, C114 1.88, C122 1.91, N127 1.92, O98 2.22", "N127": "H102 1.03, C128 1.48, C126 1.48, Si113 1.92"}, "bader_charges_e": {"O98": -1.61, "H102": 0.48, "Si113": 2.98, "N127": -1.3}, "gap_eV": {"r²SCAN+rVV10": 5.37, "HSE06-D3(BJ)": 6.13}, "dipole_e_Å": 0.64}, {"state": "intermediate 1", "is": "a minimum", "energy_eV": -0.49, "lengths_Å": {"H102–N127": 1.02, "Si113–O98": 1.95, "O98–H102": 2.07, "Si113–N127": 1.97}}, {"state": "saddle 2", "is": "a saddle", "energy_eV": -0.4, "lengths_Å": {"H102–N127": 1.02, "Si113–O98": 1.77, "O98–H102": 2.11, "Si113–N127": 2.18}, "angles_deg": {"O98–H102–N127": 98, "Si113–N127–H102": 102, "H102–O98–Si113": 83, "N127–Si113–O98": 76}, "imaginary_wavenumber_per_cm": 64, "stiff_vibrations_per_cm": [1493, 3477], "bonded_neighbours_Å": {"O98": "Si74 1.59, Si113 1.77", "H102": "N127 1.02", "Si113": "O98 1.77, C114 1.88, C118 1.91, C122 1.93, N127 2.18", "N127": "H102 1.02, C126 1.47, C128 1.47, Si113 2.18"}, "bader_charges_e": {"O98": -1.68, "H102": 0.42, "Si113": 3.02, "N127": -1.16}, "gap_eV": {"r²SCAN+rVV10": 4.6, "HSE06-D3(BJ)": 5.33}, "dipole_e_Å": 0.32}, {"state": "the path's end", "is": "a minimum", "energy_eV": -1.78, "lengths_Å": {"H102–N127": 1.02, "Si113–O98": 1.66, "O98–H102": 5.06, "Si113–N127": 5.32}, "stiff_vibrations_per_cm": [1466, 3467], "bonded_neighbours_Å": {"O98": "Si74 1.60, Si113 1.66", "H102": "N127 1.02", "Si113": "O98 1.66, C122 1.86, C118 1.86, C114 1.86", "N127": "H102 1.02, C128 1.46, C126 1.46"}, "bader_charges_e": {"O98": -1.69, "H102": 0.37, "Si113": 3.06, "N127": -1.05}, "gap_eV": {"r²SCAN+rVV10": 4.98, "HSE06-D3(BJ)": 5.88}, "dipole_e_Å": 0.35}, {"state": "the surface after the step", "is": "a minimum", "lengths_Å": {"Si113–O98": 1.66}, "bonded_neighbours_Å": {"O98": "Si74 1.61, Si113 1.66", "Si113": "O98 1.66, C122 1.86, C118 1.86, C114 1.87"}, "bader_charges_e": {"O98": -1.69, "Si113": 3.05}, "gap_eV": {"r²SCAN+rVV10": 6.13, "HSE06-D3(BJ)": 6.96}, "band_edges_from_the_vacuum_eV": {"r²SCAN+rVV10": {"highest_filled": -7.38, "lowest_empty": -1.25}, "HSE06-D3(BJ)": {"highest_filled": -8.05, "lowest_empty": -1.1}}, "dipole_e_Å": 0.2}, {"state": "the leaving gas", "is": "a molecule of C₂H₇N", "lengths_Å": {"H102–N127": 1.01}, "stiff_vibrations_per_cm": [1477, 3516], "bonded_neighbours_Å": {"H102": "N127 1.01", "N127": "H102 1.01, C126 1.45, C128 1.45"}, "bader_charges_e": {"H102": 0.34, "N127": -1.03}, "homo_lumo_gap_eV": {"r²SCAN+rVV10": 5.14, "HSE06-D3(BJ)": 5.59}}]}, "structures": {"about": "Positions in Å of the reacting groups and the atoms that hold them, with the vacuum along +z. The slab is periodic in its plane, so two bonded atoms may be printed a cell apart. The minima and saddles are r²SCAN+rVV10's.", "the path's start": "Si74 1.16 10.68 12.36; O98 1.28 11.49 13.74; H102 1.25 10.96 14.64; Si113 -0.43 10.00 16.44; C114 -1.34 11.57 16.01; H115 -1.16 11.84 14.96; H116 -2.41 11.44 16.13; H117 -1.04 12.42 16.63; C118 -1.04 8.58 15.39; H119 -2.13 8.53 15.47; H120 -0.63 7.62 15.70; H121 -0.80 8.74 14.34; C122 -0.62 9.60 18.26; H123 -0.04 8.72 18.53; H124 -1.66 9.40 18.50; H125 -0.29 10.43 18.89; C126 1.98 11.28 16.82; N127 1.28 10.26 16.04; C128 2.12 9.07 15.89; H129 1.35 12.17 16.93; H130 2.89 11.58 16.31; H131 2.24 10.93 17.83; H132 1.62 8.33 15.25; H133 2.35 8.60 16.85; H134 3.06 9.34 15.41", "saddle 1": "Si74 1.14 10.71 12.47; O98 1.21 11.46 13.86; H102 2.75 11.38 15.00; Si113 0.64 10.91 15.93; C114 -0.62 12.29 15.70; H115 -1.05 12.20 14.71; H116 -1.40 12.21 16.46; H117 -0.16 13.27 15.80; C118 0.29 9.20 15.29; H119 -0.43 9.22 14.47; H120 -0.11 8.56 16.08; H121 1.18 8.72 14.89; C122 0.46 10.65 17.82; H123 1.05 9.83 18.22; H124 -0.59 10.40 18.00; H125 0.67 11.54 18.43; C126 2.80 12.69 16.55; N127 2.51 11.34 16.00; C128 3.35 10.32 16.66; H129 2.26 13.44 15.97; H130 3.87 12.88 16.47; H131 2.49 12.73 17.59; H132 3.14 9.34 16.22; H133 3.13 10.30 17.72; H134 4.40 10.57 16.50", "saddle 2": "Si74 1.18 10.58 12.51; O98 1.28 11.05 14.03; H102 2.88 11.90 15.12; Si113 0.58 10.83 15.64; C114 -0.60 12.30 15.67; H115 -0.82 12.59 14.64; H116 -1.53 12.01 16.16; H117 -0.20 13.16 16.21; C118 -0.30 9.21 15.16; H119 -0.80 9.22 14.19; H120 -1.03 8.91 15.91; H121 0.45 8.41 15.12; C122 0.62 10.33 17.51; H123 1.12 9.38 17.68; H124 -0.42 10.19 17.79; H125 1.04 11.06 18.20; C126 2.58 12.96 16.81; N127 2.54 11.71 16.05; C128 3.45 10.71 16.63; H129 2.08 13.75 16.25; H130 3.62 13.27 16.98; H131 2.09 12.83 17.78; H132 3.41 9.79 16.04; H133 3.15 10.49 17.65; H134 4.48 11.08 16.62", "the path's end": "Si74 1.19 10.59 12.38; O98 1.28 11.17 13.87; H102 4.20 15.26 14.45; Si113 0.66 10.90 15.38; C114 -0.62 12.22 15.69; H115 -1.51 12.02 15.08; H116 -0.94 12.24 16.74; H117 -0.19 13.19 15.44; C118 -0.10 9.20 15.43; H119 -0.90 9.10 14.69; H120 -0.52 8.99 16.41; H121 0.65 8.43 15.22; C122 2.07 11.05 16.58; H123 2.82 10.28 16.41; H124 1.73 10.97 17.61; H125 2.57 12.02 16.47; C126 3.72 16.63 15.87; N127 3.71 15.26 15.35; C128 4.38 14.33 16.25; H129 3.23 17.30 15.15; H130 4.74 17.00 16.06; H131 3.16 16.66 16.80; H132 4.43 13.34 15.81; H133 3.81 14.27 17.18; H134 5.40 14.65 16.50"}, "run_times": ["search for the step's paths with the learned potential PET-MAD and D3(BJ) (134 atoms): 2,830 s on 16 vCPUs (Intel Xeon).", "first guesses at the step's saddles with the learned potential PET-MAD and D3(BJ) (134 atoms): 273 s on 16 vCPUs (Intel Xeon).", "searches for saddles and their ends with a learned potential, and not DFT, 3 runs (134 atoms): 17 to 194 s each on one shared H100.", "turning groups about their bonds, with no energies: 2 s on 4 vCPUs (AMD EPYC).", "relaxations with a learned potential, and not DFT, 2 runs (124 to 134 atoms): 37 to 54 s each on one shared H100.", "checks of the proposed structures with the learned potential PET-MAD and D3(BJ), 2 runs (134 atoms): 56 to 296 s each on 8 vCPUs (AMD EPYC, Intel Xeon).", "r²SCAN+rVV10 relaxation in our DFT code, with the learned potential PET-MAD choosing the steps, 10 runs (112 to 134 atoms): 40 to 77 s each on 16 vCPUs (AMD EPYC).", "r²SCAN+rVV10 single point in our DFT code, with a search for lower electronic states, 15 runs (112 to 134 atoms): 43 to 115 s each on 16 vCPUs (AMD EPYC, Intel Xeon).", "r²SCAN+rVV10 relaxation of a molecule in our DFT code, with the learned potential PET-MAD choosing the steps, 3 runs (10 to 22 atoms): 21 to 40 s each on 8 vCPUs (AMD EPYC).", "r²SCAN+rVV10 single point of a molecule in our DFT code, with a search for lower electronic states, 3 runs (10 to 22 atoms): 19 to 52 s each on 8 vCPUs (AMD EPYC).", "r²SCAN+rVV10 search for saddles and their ends in our DFT code, with the learned potential PET-MAD choosing the steps, 2 runs (134 atoms): 1,135 to 1,592 s each on 16 vCPUs (AMD EPYC).", "search for the lowest product with the learned potential PET-MAD and D3(BJ) (134 atoms): 604 s on 16 vCPUs (AMD EPYC).", "rev-vdW-DF2 single point of a molecule in our DFT code, with a search for lower electronic states, 2 runs (10 to 22 atoms): 14 to 30 s each on 8 vCPUs (AMD EPYC).", "RPBE single point of a molecule in our DFT code, with a search for lower electronic states, 2 runs (10 to 22 atoms): 8 to 18 s each on 8 vCPUs (AMD EPYC).", "HSE06-D3(BJ) single point of a molecule in our DFT code, with a search for lower electronic states (22 atoms): 15 s on one H200.", "ωB97M-V single point of a molecule in our DFT code, with a search for lower electronic states (22 atoms): 19 s on one H200.", "HSE06-D3(BJ) single point of a molecule in our DFT code, with a search for lower electronic states (10 atoms): 16 s on 8 vCPUs (AMD EPYC).", "ωB97M-V single point of a molecule in our DFT code, with a search for lower electronic states (10 atoms): 41 s on 8 vCPUs (AMD EPYC).", "rev-vdW-DF2 single point in our DFT code, with a search for lower electronic states (112 atoms): 34 s on 16 vCPUs (AMD EPYC).", "RPBE single point in our DFT code, with a search for lower electronic states (112 atoms): 29 s on 16 vCPUs (AMD EPYC).", "HSE06-D3(BJ) single point in our DFT code, with a search for lower electronic states (112 atoms): 18 s on one H200.", "ωB97M-V single point in our DFT code, with a search for lower electronic states (112 atoms): 29 s on one H200.", "rev-vdW-DF2 single points on 5 structures in our DFT code, with a search for lower electronic states (134 atoms): 254 s on 16 vCPUs (AMD EPYC).", "RPBE single points on 5 structures in our DFT code, with a search for lower electronic states (134 atoms): 202 s on 16 vCPUs (AMD EPYC).", "HSE06-D3(BJ) single points on 5 structures in our DFT code, with a search for lower electronic states (134 atoms): 60 s on one H200.", "ωB97M-V single points on 5 structures in our DFT code, with a search for lower electronic states (134 atoms): 133 s on one H200.", "r²SCAN+rVV10 force constants by finite differences in our DFT code, 6 runs (112 to 134 atoms): 118 to 742 s each on 16 vCPUs (AMD EPYC, Intel Xeon).", "r²SCAN+rVV10 force constants by finite differences in our DFT code, 2 runs (10 to 22 atoms): 57 to 278 s each on 8 vCPUs (AMD EPYC).", "single points of a molecule or a capped cluster in HSE06-D3(BJ), ωB97M-V, r²SCAN+rVV10, in a triple-zeta basis, in our DFT code, 8 runs (6 to 28 atoms): 4 to 27 s each on 8 vCPUs (AMD EPYC, Intel Xeon).", "CCSD(T) of a molecule or a capped cluster in a triple-zeta basis, with MP2 in a quadruple-zeta one, in our DFT code, 2 runs (6 to 10 atoms): 5 to 11 s each on 8 vCPUs (AMD EPYC).", "CCSD(T) of a molecule or a capped cluster in a triple-zeta basis, with MP2 in a quadruple-zeta one, in our DFT code, 6 runs (18 to 28 atoms): 52 to 290 s each on 16 vCPUs (AMD EPYC)."]}